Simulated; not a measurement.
{"molecule": "Ru(allyl)I(CO)", "what": "The cross section and rate for the ionisation of (allyl)(carbonyl)iodoruthenium by electrons, with its polarisability, in the gas", "formula": "C4H5IORu", "ligands": {"allyl": "allyl", "CO": "carbonyl"}, "about": "Each species is calculated as one molecule in vacuum, in its lowest form found. Molecules are chosen to fill series, and some have never been made.", "series": ["The ions of Ru(allyl)(CO)X, in the gas", "The ions of Ru(allyl)I(CO)ₙ, in the gas"], "method": {"structure": "The lowest form found of the neutral, a singlet, from starts that the learned potential OrbMol-v2 proposed. It was relaxed in ωB97X-D3(BJ), in PySCF.", "cross_section": "The binary-encounter-Bethe (BEB) model of Kim and Rudd (Phys. Rev. A 50, 3954), a formula with no fitted constant, on the binding and kinetic energies of Hartree–Fock orbitals from PySCF 2.15.1. Those are in def2-TZVP. The level with the largest share (56%) of the orbital that ωB97X-D3(BJ)'s ion lacks is moved to ωB97M-V's vertical ionisation energy, as is any that lies above that, and the others keep Hartree–Fock's energies, which are often too deep. The rates depend strongly on those levels, so they're rougher than the peak. It's the total over all the ions that a collision gives, but leaves out excitation followed by autoionisation. Orbitals of like energies are listed together. Atoms beyond Ne have that basis uncontracted, and SBKJC core potentials, after Huo and Kim (Chem. Phys. Lett. 319, 576). Ionisation from those cores is left out.", "on_G₀W₀'s_levels": "The same sum, on ωB97X-D3(BJ)'s orbitals in that basis, with their binding energies from PySCF's G₀W₀ (density-fitted, by analytic continuation), and with no level moved. Each estimates a band of the photoelectron spectrum, without spin–orbit coupling, though beyond about 20 eV a real band often breaks up into satellites. Levels that DFT puts deeper than 40 eV only keep DFT's energies, and are marked so. A level's make-up is Löwdin's, in the free atoms' orbitals.", "dipole_and_polarisability": "ωB97M-V without its VV10 term, in PySCF, with all electrons in x2c-TZVPPall and diffuse functions. The polarisability is the electronic part alone, from the dipole in small static fields."}, "checks_against_measurements": ["On 1 measured peak cross section of a transition metal's compound, BEB on Hartree–Fock's levels is off by 0.30 Å² (2.0%), but that is too few to judge. BEB on G₀W₀'s levels is off by 9.7%.", "The rates, and the cross sections away from the peak, aren't checked.", "On 23 measured first photoelectron bands of transition metals' compounds (mostly closed shells), G₀W₀ is off by a mean of 0.25 eV (2.6%) and at most 0.7 eV, which passes the limit of 5% that was set beforehand. Their deeper levels aren't checked.", "On 16 measured polarisabilities (of hydrides, halides, three metallocenes and OsO4), ωB97M-V is off by a mean of 0.31 Å³ (3.6%), which passes the limit of 6% that was set beforehand, as do its trends. It had no case like this one, so this counts as unchecked."], "vertical_ionisation_energy_eV": {"ωB97M-V": 8.34, "PBE0-D3(BJ)": 8.22, "r²SCAN-D4": 8.15, "B2GP-PLYP-D3(BJ)": 8.42, "CCSD(T)": 8.42}, "Hartree–Fock_orbitals_[binding_eV,kinetic_eV,electrons]": [[9.1, 19.8, 2], [9.3, 15.9, 2], [9.7, 31.3, 2, "moved to the ionisation energy"], [11.3, 40.9, 2], [11.7, 61.4, 2], [11.8, 48.2, 2], [12.7, 56.2, 2], [13.2, 32.9, 2], [15.5, 33.4, 2], [15.9, 30.0, 2], [17.1, 34.6, 2], [17.8, 49.9, 4], [18.3, 54.3, 2], [19.2, 30.9, 2], [22.0, 43.8, 2], [22.3, 56.4, 2], [23.2, 11.8, 2], [26.1, 38.4, 2], [30.6, 40.1, 2], [41.1, 77.2, 2], [61.0, 59.6, 6], [88.4, 37.1, 2], [307.6, 436.0, 8], [562.2, 794.4, 2]], "BEB_cross_section_Å²": {"10 eV": 0.691, "12 eV": 2.08, "15 eV": 4.6, "20 eV": 8.54, "30 eV": 14.3, "50 eV": 18.8, "70 eV": 19.6, "100 eV": 19.0, "200 eV": 15.1, "500 eV": 8.87, "1000 eV": 5.39}, "its_peak": {"eV": 72, "Å²": 19.6}, "BEB_rate_coefficient_for_Maxwellian_electrons_m³_per_s": {"kT = 2 eV": {"value": 1e-15, "with_the_methods'_highest_and_lowest_ionisation_energies": [9.9e-16, 1.1e-15]}, "kT = 3 eV": {"value": 6.4e-15, "with_the_methods'_highest_and_lowest_ionisation_energies": [6.4e-15, 6.6e-15]}, "kT = 5 eV": {"value": 3.4e-14, "with_the_methods'_highest_and_lowest_ionisation_energies": [3.4e-14, 3.5e-14]}, "kT = 10 eV": {"value": 1.5e-13, "with_the_methods'_highest_and_lowest_ionisation_energies": [1.5e-13, 1.5e-13]}}, "on_G₀W₀'s_levels": {"G₀W₀_levels_[binding_eV,kinetic_eV,electrons,make-up]": [[8.5, 44.5, 2, "50% Ru 4d, 28% I 5p"], [8.6, 27.9, 2, "75% I 5p, 20% Ru 4d"], [9.0, 20.4, 2, "78% I 5p"], [9.6, 59.0, 2, "74% Ru 4d"], [10.2, 37.0, 2, "43% I 5p, 36% Ru 4d"], [10.7, 46.0, 2, "56% Ru 4d, 27% I 5p"], [10.9, 43.0, 2, "46% C 2p, 44% Ru 4d"], [12.4, 33.1, 2, "67% C 2p"], [14.4, 32.7, 4, "62% C 2p, 28% H 1s"], [15.5, 40.4, 2, "56% C 2p, 25% O 2p"], [15.7, 51.0, 2, "57% O 2p, 34% C 2p"], [15.8, 58.1, 2, "31% O 2p, 21% Ru 4d"], [15.9, 43.6, 2, "44% C 2p, 36% O 2p"], [17.4, 30.7, 2, "58% C 2p, 24% H 1s"], [18.8, 65.7, 2, "38% O 2p, 26% C 2s"], [19.7, 34.0, 2, "36% C 2p, 30% H 1s"], [20.1, 11.4, 2, "91% I 5s"], [22.7, 39.4, 2, "49% C 2s, 23% H 1s"], [26.2, 40.8, 2, "64% C 2s"], [34.5, 78.3, 2, "57% O 2s"], [53.8, 60.0, 6, "98% Ru 4p", "DFT's"], [77.3, 37.4, 2, "94% Ru 4s", "DFT's"], [281.4, 435.4, 8, "99% C 1s", "DFT's"], [525.1, 793.7, 2, "100% O 1s", "DFT's"]], "BEB_cross_section_Å²": {"10 eV": 0.799, "12 eV": 2.6, "15 eV": 5.49, "20 eV": 10.2, "30 eV": 16.9, "50 eV": 21.8, "70 eV": 22.6, "100 eV": 21.7, "200 eV": 17.1, "500 eV": 10.0, "1000 eV": 6.06}, "its_peak": {"eV": 70, "Å²": 22.6}, "BEB_rate_coefficient_for_Maxwellian_electrons_m³_per_s": {"kT = 2 eV": 1.2e-15, "kT = 3 eV": 7.8e-15, "kT = 5 eV": 4.1e-14, "kT = 10 eV": 1.8e-13}, "agreement": "Its first level, at 8.53 eV, is 2% above ωB97M-V's vertical ionisation energy without its spin–orbit shift. Its peak is 15% above that on Hartree–Fock's levels, and its rate at kT = 3 eV is 20% above theirs."}, "in_ωB97M-V": {"dipole_moment_D": 4.52, "mean_polarisability_Å³": 18.7}, "atoms_in_ωB97X-D3(BJ)_Å": "Ru 0.000 0.000 0.000; C 0.200 -0.621 2.002; C 1.416 -0.891 1.332; C 1.343 -1.616 0.119; H 0.184 0.092 2.817; H -0.557 -1.404 2.065; H 2.302 -0.309 1.562; H 0.666 -2.469 0.051; H 2.213 -1.674 -0.524; I -1.818 0.846 -1.568; C 1.125 1.389 -0.050; O 1.860 2.268 -0.065", "run_times": ["ωB97X-D3(BJ) relaxations of a neutral species, with its vibrations, and its single points in four functionals and with spin–orbit coupling, and its ions at that structure, its Hartree–Fock orbitals and its dipole in small fields, in PySCF (12 atoms): 2,944 s on 8 vCPUs (Intel Xeon).", "ωB97X-D3(BJ) single points of a neutral and its cation, with the neutral's Hartree–Fock orbitals and G0W0 levels, in PySCF (12 atoms): 144 s on 8 vCPUs (AMD EPYC)."]}